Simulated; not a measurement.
{"formula": "La6FeBi2", "space_group": "Fm-3m", "property": "Mössbauer parameters", "of": {"nucleus": "57Fe"}, "method": {"name": "r²SCAN+rVV10", "program": "dft", "known_error": "In our tests its isomer shifts missed 37 measured ones by 0.07 mm/s on average, and its splittings were typically a quarter off, but far more in FeSi, FeP and FeSe and where d orbitals are nearly degenerate."}, "notes": ["The parameters are for atoms at rest. Velocities are for the γ ray of 14.41 keV.", "The isomer shift is against α-iron, at room temperature, from the density at the nucleus by a straight line that is fitted to the measured shifts of 37 sites.", "The values leave out spin–orbit coupling.", "The remaining notes are on the crystal's structure and ground state.", "r²SCAN puts the magnetic metals Cr, Fe and Co too low in energy beside many of their compounds, so one that has been made can seem unstable, most of all where that element is among its competing phases."], "caution": "The crystal's structure or ground state is in some doubt; see the notes after the results.", "values": {"sites": {"Fe": {"isomer_shift_mm_per_s": -0.61, "quadrupole_splitting_mm_per_s": 0}}}, "structure": {"cell": {"a": 10.33}, "sites": [["La", "24e", 0.2516, 0, 0], ["Fe", "4a", 0, 0, 0], ["Bi", "8c", 0.25, 0.25, 0.25]], "relaxed_in": "r²SCAN+rVV10", "starting_structure": "a calculated one from the Alexandria database"}, "ground_state": {"method": "r²SCAN+rVV10", "program": "dft", "energy_above_hull_meV_per_atom": 94, "magnetic_order": "none"}, "notes_on_the_results": {"notes": ["By Löwdin's projections, Fe's d orbitals hold 6.98 electrons. These counts move charge from anions to cations, so they compare only between sites with like neighbours, and to about 0.03 electron.", "The remaining notes are on the crystal's structure and ground state.", "Another structure of this formula, one built by analogy in space group Amm2, lies 10 meV per atom below the crystal."]}, "run_times": {"this_property": ["r²SCAN+rVV10 single point with electric field gradients (9 atoms, 11×11×11 k-mesh): 14 s on 16 vCPUs (AMD EPYC).", "r²SCAN+rVV10 single point with electric field gradients (9 atoms, 9×9×9 k-mesh): 25 s on 4 vCPUs (AMD EPYC).", "r²SCAN+rVV10 single point (9 atoms, 7×7×7 k-mesh): 20 s on 4 vCPUs (AMD EPYC).", "Together these used 6.7 vCPU-minutes."]}}